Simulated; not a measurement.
{"formula": "Sc2FePt9", "space_group": "P4/mmm", "property": "magnetocrystalline anisotropy and orbital moments", "method": {"name": "r²SCAN with spin–orbit coupling, in the projected form, by second variation, summed by tetrahedra", "program": "dft", "known_error": "On 20 ferromagnetic metals in our tests, given their measured structures and orders, it had the measured easy direction for 16 and the anisotropy constant within a factor of two for 10, but another order can reverse its sign. r²SCAN has no unique form for spins that can tilt. On 60 random magnets with small cells, in the DFT code but with smearing, older PAW data and coarser k-meshes, the spin–orbit part in its multicollinear form, which we trust less, differed from the projected form's by a median of 21%, and had the other sign for 6. In the projected form, second variation came within 10% of self-consistent runs for 56 of the 58 of those that had both."}, "notes": ["With so heavy an element, second variation can be a third off a self-consistent result.", "The anisotropy is for 0 K, and includes the dipolar energy. We haven't tested the orbital moments against measurements.", "An element's sites are numbered as they come in the structure.", "The remaining notes are on the crystal's structure and ground state.", "r²SCAN puts the magnetic metals Cr, Fe and Co too low in energy beside many of their compounds, so one that has been made can seem unstable, most of all where that element is among its competing phases.", "r²SCAN can give a metal moments that are too large, or that the real one lacks, and can choose the wrong order."], "values": {"anisotropy_constant_MJ_per_m3": -1.25, "anisotropy_energy_meV_per_magnetic_atom": -1.4, "easy_plane_at_right_angles_to": "c", "direction_is_clear_of_the_k_point_error": true, "field_that_turns_it_out_of_the_plane_T": 9.7, "spin_magnetisation_T": 0.33, "orbital_moments_μB": {"spins along c": {"Sc": 0.0, "Fe": 0.07, "Pt1": 0.067, "Pt2": 0.013, "Pt3": 0.019, "Pt4": 0.054}, "spins along [110]": {"Sc": -0.003, "Fe": 0.056, "Pt1": 0.053, "Pt2": 0.014, "Pt3": 0.019, "Pt4": 0.058}}}, "structure": {"cell": {"a": 3.952, "c": 11.832}, "sites": [["Sc", "2g", 0, 0, 0.3311], ["Fe", "1a", 0, 0, 0], ["Pt", "1c", 0.5, 0.5, 0], ["Pt", "2e", 0, 0.5, 0.5], ["Pt", "2h", 0.5, 0.5, 0.3304], ["Pt", "4i", 0, 0.5, 0.1601]], "relaxed_in": "r²SCAN", "starting_structure": "a calculated one from the Alexandria database"}, "ground_state": {"method": "r²SCAN", "program": "dft", "energy_above_hull_meV_per_atom": 4, "magnetic_order": "ferromagnetic"}, "notes_on_the_results": {"notes": ["Spin–orbit coupling is added to the collinear state by second variation. In r²SCAN the spin moments within atomic spheres are Fe 3.64, Pt1 0.34, Pt2 0.07, Pt3 0.10, Pt4 0.27 μB. The magnetic atoms are taken to be those of Fe.", "The spins lie in the plane at right angles to c. Along c they cost 1.45 meV per magnetic atom more, so K = −1.25 MJ/m³, to within about 0.10 from the k-points and how they are summed.", "In meV per magnetic atom, the energy along [110] less that along c is made of −1.58 from spin–orbit coupling in second variation with smearing, +0.20 from removing the smearing and −0.07 from the dipolar fields between the atoms (without a sample's shape). Half the change in each element's spin–orbit energy is Sc −0.01, Fe +0.19, Pt −1.95. That splits what two elements cause together equally between them, and would add up to the first part if second order were exact.", "Orbital moments are means over a site's atoms, projected on orthogonalised (Löwdin) atomic orbitals, in second variation, and positive where parallel to the atom's spin.", "As a magnet it has no easy axis, and so no magnetic hardness.", "The dipolar part is summed over the spin density of the run without spin–orbit coupling. It leaves out each atom's field on itself, taking an atom to be all the points that lie nearest to it.", "In its projected form, r²SCAN sees the spin density only along the direction that is being tested, so a tilt of the spins away from that direction has no exchange field.", "The finest k-mesh has 5,400 points. The directions' energies are summed on it by tetrahedra, which have no smearing but converge more slowly with the k-mesh. The density, the spin and orbital moments and the elements' shares have a Gaussian smearing of 0.1 eV. The PAW data and the cutoff, of 627 eV, are the defaults of the DFT code."]}, "run_times": {"this_property": ["r²SCAN single point (12 atoms, 200 k-points, spin-polarised): 39 s on 4 vCPUs (Intel Xeon).", "NumPy and SciPy, dipolar sum over the spin density: 10 s on 4 vCPUs (Intel Xeon).", "r²SCAN single point with force-theorem magnetic anisotropy, continued from the converged state, 2 runs (12 atoms, 200 k-points, spin-polarised): 5.9 min (1,600-point k-mesh for the non-self-consistent bands) and 12 min (5,400-point k-mesh for the non-self-consistent bands) on 4 vCPUs (Intel Xeon).", "Together these used 76 vCPU-minutes."]}}